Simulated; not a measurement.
{"formula": "TiNi2Cu", "space_group": "I4/mmm", "property": "plasma frequency and Fermi velocity", "method": {"name": "r²SCAN", "program": "The DFT code and BoltzTraP2 26.3.1", "known_error": "In our tests on 28 metals, its plasma frequencies missed the measured ones by 13% in the median and were mostly too high, most of all in the magnets Fe and FeSn, at 1.7 and 2.6 times the measured."}, "notes": ["BoltzTraP2 interpolated the bands from 380 irreducible k-points. The sums over the Fermi surface are at 300 K, without spin–orbit coupling. The plasma frequency is Drude's, unscreened. All electrons are taken to have one mean free path λ, which isn't calculated. Correlations that make electrons heavier are left out."], "values": {"plasma_frequency_eV": 4.35, "rms_fermi_velocity_1e5_m_per_s": 4.48, "resistivity_times_mean_free_path_1e-16_ohm_m2": 12.3, "lowest_plasma_frequency_eV": 3.96, "highest_plasma_frequency_eV": 5.04, "resistivity_times_mean_free_path_along_best_axis_1e-16_ohm_m2": 9.06, "resistivity_times_mean_free_path_along_worst_axis_1e-16_ohm_m2": 15.0}, "structure": {"cell": {"a": 3.657, "c": 7.039}, "sites": [["Ti", "2a", 0, 0, 0], ["Ni", "4d", 0, 0.5, 0.25], ["Cu", "2b", 0, 0, 0.5]], "relaxed_in": "r²SCAN", "starting_structure": "a calculated one from the Alexandria database"}, "ground_state": {"method": "r²SCAN", "program": "dft", "energy_above_hull_meV_per_atom": 9, "magnetic_order": "none"}, "notes_on_the_results": {"notes": ["The plasma frequency is 3.96 eV in the ab plane and 5.04 along c, with a root mean square of 4.35. On their own k-mesh, these sums have 0.43 states per eV and atom at the Fermi level.", "The resistivity times λ is 15.0 × 10⁻¹⁶ Ω m² in the ab plane and 9.06 along c, with a harmonic mean of 12.3."]}, "run_times": {"this_property": ["r²SCAN single point with band energies, 3 runs (4 atoms, 972 k-points): from 10 s (bands at 153 k-points) to 12 s (bands at 380 k-points) on 4 vCPUs (AMD EPYC), summing to 32 s.", "BoltzTraP2, band interpolation and Boltzmann transport, 2 runs (4 atoms, 3 bands): 9 s (153 irreducible k-points) and 9 s (380 irreducible k-points) on 4 vCPUs (AMD EPYC).", "Together these used 3.3 vCPU-minutes."]}}